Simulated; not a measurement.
{"formula": "HfZrAuN", "space_group": "Cmcm", "property": "relaxed structure and formation energy", "method": {"name": "r²SCAN", "program": "our DFT code", "known_error": "On compounds other than oxides and halides in our tests, it missed measured formation enthalpies by 0.06 eV per atom and volumes by 1.6% on average."}, "notes": ["A learned potential took the relaxation's first steps, and DFT finished it. No distortion of lower symmetry was looked for, except any that an order of spins or orbitals brings, so the crystal may be unstable against one.", "The values with spin–orbit coupling rest on a further run, with no atom moved. All the others leave it out. In our tests on six compounds, our DFT code and VASP differed by 0.01 eV per atom on average in the coupling's effect on the formation energy.", "The hull is built from a list of measured and predicted phases of these elements, in the same method. Most of those were relaxed by a learned potential and then loosely by DFT, which in a few left the potential's cell as it was.", "In our tests the cohesive energies of 22 transition metals missed by 0.4 eV per atom on average, and a compound carries its elements' errors in proportion.", "The states at the Fermi level are averaged over about 0.1 eV.", "The formation energy is relative to hcp Hf, ω-Zr (lower in r²SCAN than its usual form), fcc Au and N₂ molecules.", "Our list of phases has no other structure of this formula, so none was compared."], "values": {"formation_energy_eV_per_atom": -1.291, "energy_above_hull_meV_per_atom": 8, "cohesive_energy_eV_per_atom": 6.36, "band_gap_eV": 0.0, "states_at_fermi_level_per_eV_per_atom": 0.24, "unenhanced_sommerfeld_coefficient_mJ_per_K2_per_mol_of_atoms": 0.58, "density_g_per_cm3": 12.66, "volume_Å3_per_atom": 15.76, "magnetic_order": "none", "formation_energy_with_spin_orbit_eV_per_atom": -1.308, "band_gap_with_spin_orbit_eV": 0.0, "states_at_fermi_level_with_spin_orbit_per_eV_per_atom": 0.25, "dimensions_of_bonding": 3, "is_polar": false, "nearest_neighbours_Å": {"Hf–N": 2.21, "Zr–N": 2.26, "Au–Au": 2.77}, "neighbours": {"Hf": "2 N at 2.21 Å (94° apart), 6 Au (4 at 2.98 and 2 at 3.05 Å), 5 Zr (1 at 3.11 and 4 at 3.33 Å) and 2 Hf at 3.22 Å", "Zr": "4 N (2 at 2.26 and 2 at 2.31 Å), 1 Au at 2.85 Å, 6 Zr (4 at 3.08 and 2 at 3.22 Å) and 5 Hf (1 at 3.11 and 4 at 3.33 Å)", "Au": "4 Au (2 at 2.77 and 2 at 3.22 Å), 1 Zr at 2.85 Å and 6 Hf (4 at 2.98 and 2 at 3.05 Å)", "N": "2 Hf at 2.21 Å and 4 Zr (2 at 2.26 and 2 at 2.31 Å) [NHf₂Zr₄ octahedron, angles 85 to 95°]"}, "lowest_mixture_of_other_formulas": [{"formula": "Hf2AuN", "space_group": "Cmcm", "share_of_atoms": 0.5, "formation_energy_eV_per_atom": -1.276, "structure_is_from": "Alexandria"}, {"formula": "Zr2AuN", "space_group": "Cmcm", "share_of_atoms": 0.5, "formation_energy_eV_per_atom": -1.321, "structure_is_from": "Alexandria"}], "energy_above_that_mixture_meV_per_atom": 8}, "structure": {"cell": {"a": 3.221, "b": 17.093, "c": 4.579}, "sites": [["Hf", "4c", 0, 0.1062, 0.25], ["Zr", "4c", 0, 0.2879, 0.25], ["Au", "4c", 0, 0.4544, 0.25], ["N", "4c", 0, 0.6947, 0.25]], "relaxed_in": "r²SCAN", "before_relaxation": {"source": "a calculated one from the Open Quantum Materials Database", "space_group": "Cmcm", "cell": {"a": 3.229, "b": 17.164, "c": 4.601}, "sites": [["Hf", "4c", 0, 0.1064, 0.25], ["Zr", "4c", 0, 0.2871, 0.25], ["Au", "4c", 0, 0.454, 0.25], ["N", "4c", 0, 0.6941, 0.25]]}}, "notes_on_the_results": {"notes": ["No lower state came from starting with parallel spins.", "Its electrons could fill whole bands, but these overlap the next by at least 0.82 eV."]}, "run_times": {"relaxation_and_ground_state": ["The learned potential PET-MAD, first guess at the structure, which DFT may not use (8 atoms): 18 s on 4 vCPUs (AMD EPYC).", "Our DFT code, r²SCAN single point, 5 runs (8 atoms): from 7 s (336 k-points, light settings) to 1.8 min (336 k-points, spin-polarised, light settings) on 4 vCPUs, summing to 4.1 min.", "Our DFT code, r²SCAN relaxation (8 atoms, 336 k-points, 8 steps): 31 s on 16 vCPUs (AMD EPYC).", "Our DFT code, r²SCAN single point with band energies (8 atoms, 384 k-points, bands at 292 k-points): 12 s on 16 vCPUs (Intel Xeon).", "Our DFT code, r²SCAN single point with density of states (8 atoms, 189 k-points, 1,512-point k-mesh for the density of states): 10 s on 16 vCPUs (Intel Xeon).", "Our DFT code, r²SCAN+SOC single point with density of states (8 atoms, 189 k-points, 1,512-point k-mesh for the density of states): 95 s on 16 vCPUs (AMD EPYC).", "Together these used 57 vCPU-minutes."]}}